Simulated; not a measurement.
{"formula": "SnSe5", "space_group": "C2/m", "property": "quasiparticle band gap", "method": {"name": "G₀W₀ from r²SCAN, without phonons or spin–orbit coupling, but for the values that name the coupling", "program": "dft", "known_error": "In our tests on 16 semiconductors with heavy atoms, none an oxide, G₀W₀ from r²SCAN missed the measured band gap by 0.2 eV on average without spin–orbit coupling, and by 0.13 with it."}, "notes": ["For the gap with spin–orbit coupling, each band edge is moved as the coupling moves it in r²SCAN.", "The DFT code gives the quasiparticle levels, and our own scripts extrapolate them in plane waves and k-points and interpolate them onto a denser mesh of k-points.", "Coordinates of k are in the reciprocal axes of the conventional cell."], "values": {"band_gap_eV": 0.81, "gap_type": "indirect", "valence_top_at": "near k = (0, 0.17, 0.5)", "conduction_bottom_at": "near k = (0, 0.51, 0.5)", "least_direct_gap_eV": 1.35, "least_direct_gap_at": "zone-boundary point k = (1, 0, −0.5)", "numerical_error_eV": 0.07, "quasiparticle_weight_at_valence_top": 0.74, "quasiparticle_weight_at_conduction_bottom": 0.77, "gap_between_the_same_states_in_r²SCAN_eV": 0.51, "gap_between_the_same_states_with_bare_exchange_eV": 4.5, "band_gap_with_spin_orbit_eV": 0.8, "least_direct_gap_with_spin_orbit_eV": 1.35}, "structure": {"cell": {"a": 12.601, "b": 3.793, "c": 6.462, "beta": 100.25}, "sites": [["Sn", "2a", 0, 0, 0], ["Se", "2d", 0, 0.5, 0.5], ["Se", "4i", 0.127, 0, 0.3845], ["Se", "4i", 0.372, 0, 0.1244]], "relaxed_in": "r²SCAN+rVV10", "starting_structure": "a calculated one from the Open Quantum Materials Database"}, "ground_state": {"method": "r²SCAN+rVV10", "program": "dft", "energy_above_hull_meV_per_atom": 102, "band_gap_eV": 0.49, "band_gap_with_spin_orbit_eV": 0.48, "magnetic_order": "none"}, "notes_on_the_results": {"notes": ["G₀W₀ starts from r²SCAN without rVV10, whose gap on this structure is 0.51 eV.", "On 48 k-points, with the screening and the empty bands cut off at 100 eV, G₀W₀'s gap is an unconverged 0.69 eV. Extrapolating the mesh, from 16 and 48 points, changes that by +0.05 eV. Extrapolating the basis, by runs with harder PAW files and cutoffs of up to 260 eV on a coarser mesh, and by a remainder that is fitted to higher cutoffs in small cells, changes it by +0.07 eV. An edge lies between the mesh's points, where the correction is interpolated. The numerical error is about ±0.07 eV, mostly from the basis.", "Spin–orbit coupling changes r²SCAN's gap by under 0.02 eV.", "The remaining notes are on the crystal's structure and ground state.", "The crystal's relaxation began in space group P-1 with 6 atoms in the primitive cell, and ended within 0.03 Å of the higher symmetry of space group C2/m."]}, "run_times": {"this_property": ["G₀W₀@r²SCAN quasiparticle energies with their ground state, 5 runs (6 atoms): from 10 s (4 k-points, 392 bands, 100 eV screening cutoff) to 61 s (4 k-points, 1,498 bands, 260 eV screening cutoff) on 4 vCPUs (AMD EPYC), summing to 2.1 min.", "G₀W₀@r²SCAN quasiparticle energies with their ground state (6 atoms, 48 k-points, 392 bands, 100 eV screening cutoff): 11 s on 16 vCPUs (AMD EPYC).", "r²SCAN+rVV10 single point with band energies, 2 runs (6 atoms, 168 k-points): 15 s (bands at 4 k-points) and 25 s (bands at 26 k-points) on 4 vCPUs (Intel Xeon).", "r²SCAN single point, 2 runs (6 atoms): 6 s (72 k-points) and 12 s (288 k-points) on 4 vCPUs (AMD EPYC).", "r²SCAN single point with band energies (6 atoms, 168 k-points, bands at 436 k-points): 13 s on 16 vCPUs (AMD EPYC).", "r²SCAN single point with band energies, 2 runs (6 atoms, 168 k-points): 10 s (bands at 82 k-points) and 12 s (bands at 15 k-points) on 4 vCPUs (AMD EPYC).", "r²SCAN+SOC single point with band energies (6 atoms, 96 k-points, with a search for the band edges over many further k-points): 65 s on 4 vCPUs (Intel Xeon Platinum 8488C).", "r²SCAN single point with band energies (6 atoms, 168 k-points, bands at 4 k-points): 9 s on 4 vCPUs (AMD EPYC 9R45).", "Together these used 25 vCPU-minutes."]}}